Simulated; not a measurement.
{"film": "amorphous InGaZnO₄ (cooled at 270 K/ps)", "defect": "one N in place of an O", "series": "N atoms in place of O in amorphous InGaZnO₄ (cooled at 270 K/ps), from site to site", "method": "Plane-wave PAW DFT in our DFT code, at the one k-point (¼, ¼, ¼) and at the film's own fixed lattice. r²SCAN found the structures, with the middle of a smooth cutoff at 330 eV in the searches and then at 540 eV. HSE06, DD-PBE0 and HISS are single points at those structures, at 510 eV. DD-PBE0 has 1/ε∞ = 0.279 of exact exchange, by the film's calculated ε∞, and HISS is a double range-separated hybrid. An even number of electrons was relaxed without spin, and then tested for a lower magnetic state in r²SCAN, but not in the hybrids. \"HSE06, relaxed\" is no single point, but has each structure converged again in HSE06. At each charge DFT relaxed starting structures about the site. Where a first round of those gave a form of the wanted sort, with an even number of electrons, a learned potential proposed more. The lowest form of that sort was taken, which needn't be the lowest in the cell. Where hops were searched, it then settled, step by step, into any lower minimum that it reaches with its charge kept, either over less than 0.2 eV or, if that minimum is no hop away, by a way no higher than its lowest hop. The film wasn't annealed about it. At −1 it's the ion N³⁻ at the chosen O's site, or within 2.5 Å of it. At 0 that N has one hole, and at +1 it's bonded to a neighbouring O, wherever the two then lie. A lone N with two holes, or one that is bonded to several O, wasn't searched. A single hole counts as trapped if two atoms have at least 0.45 of its spin in r²SCAN, by Hirshfeld's moments. r²SCAN tends to spread a hole, and to distort the film too little about it. It may find none where a hybrid would, and the hybrids' single points may bind one too weakly. That, or a missed form, would make the correlation energy U too low. A formation energy has the Fermi level at the same method's conduction edge, counts N from ½N₂ and O from ½O₂ at rest, and has Kumagai and Oba's correction for a charge's images. A level (q/q′) is the Fermi level at which those charges' lowest forms tie. Unless they say otherwise, levels are counted from the same method's conduction edge in the perfect cell, with its atoms at rest, so a positive one is in the band. The valence edge is that cell's highest filled level, and a level under it means that the holes would rather be in the band. Two charges' forms may lie at different places, and what is calculated from both then includes the energy of that move. The edges are from a 2×2×2 mesh through Γ. Electrons that spread over more than a quarter of the atoms are the band's, and give no value. Atoms' charges and spins, lengths and harmonic wavenumbers are r²SCAN's, the last with all but the defect's own atoms held. A free energy adds the ideal gases, those atoms' modes and an O₂'s spin states, less the chosen O's three modes for each O of the film that those atoms include or replace, and no other change in the film's vibrations or edges. To see whether the glass itself had relaxed, each of r²SCAN's forms was undone and relaxed, which can miss a gain. A form one hop away wasn't, and may include one. It's the end of a hop that was recorded, and others may end lower. In, Ga and Zn count as bonded to O, F or N within 2.65, 2.35 and 2.5 Å, and to Cl within 0.35 more. Two anions are bonded within 2.1 Å, or 2.3 with Cl. A metal's count of O leaves out an added O₂. Its bond to O is broken or made if it passes that length by 0.15 Å on both sides. Coordinates are in Å from the middle of the defect's anions, or from the O that has most of a lone hole, as are a form's distances to the chosen site and to other forms. The film's change leaves out any atom that is added or taken out, with its bonds.", "film's_making": "The film is modelled by 8 cubic, periodic and stoichiometric cells of 168 atoms, with no surface and no hydrogen of their own. A learned potential cooled each from a melt, at 270 K/ps from 1,900 to 700 K, at no pressure. r²SCAN relaxed the cells to zero pressure, though a cube keeps a shear stress of about 1 GPa, and aged them: it put a vacancy (neutral, and +2) or a proton at each O, or a hydride beside each metal atom, relaxed, undid that and relaxed again, and kept any form that was over 0.04 eV lower with no O–O or metal–metal bond. A wider search can still find lower ones. A sputtered or ALD film isn't made so, and its structure may differ.", "known_errors": "At 30 sites of ten such defects in three compositions, r²SCAN's search was repeated with up to twice the starts and other random shakes. Of their 55 forms, 51 kept their energy within 0.05 eV. The other four differed by 0.3 to 0.5 eV (20 to 35% of r²SCAN's mean gap), two each way, so a search can miss a lower form. In cells four times as large, relaxed again in r²SCAN at the lower cutoff and with no new search, 55 formation energies moved by 0.13 eV, and 39 levels by 0.12 (root mean squares; both about 9% of that gap). Those of charged added O, of two holes and of two trapped electrons moved by up to 0.5. At the same structures, 16 r²SCAN levels differed in VASP by 0.04 eV, and 47 formation energies by 0.08 (root mean squares; 3 and 6% of that gap). From each method's conduction edge, 27 two-electron levels of added O, and of N, F or Cl in an O's place, lay on average 0.60 eV higher in r²SCAN than in the RPA with G₀W₀'s edge, and 0.42 higher in HSE06 (20 and 14% of G₀W₀'s gap). DD-PBE0's and HISS's differed from the RPA's by 2 and 4% of it (root mean squares).", "lab_check": "No energy or level of this defect in an amorphous film was compared with a measurement, so those and their trends with composition are unchecked. In crystals, the enthalpies of making Zn₃N₂, GaN and InN from their metals' oxides and N₂, with O₂ given off, were compared with measured ones, at 298 K and with r²SCAN's harmonic modes. HSE06's were 8% too low (0.39 eV for each N; a root mean square), which misses our bar of 0.2 eV, DD-PBE0's 8%, r²SCAN's 6% and HISS's 3%. HSE06's changes between metals were off by 22% of the measured changes, within our bar of 50%. In crystalline ZnO, the (0/−1) level's depth under the conduction edge was compared with a measured optical threshold. HSE06's was 45% too shallow (0.95 eV), which misses our bar of 0.3 eV, r²SCAN's 72%, DD-PBE0's 30% and HISS's 27%, though a threshold can overstate a level's depth. There HSE06 puts most of the neutral form's hole on N, as is observed. The level's change between oxides is unchecked. HSE06's gap of amorphous InGaZnO₄ is 21% under measured ones, and DD-PBE0's and HISS's are 8 to 9% over.", "cell": {"atoms": "In24 Ga24 Zn24 O96", "side_Å": 12.9, "film's_density_g/cm³": 5.75}, "site": "cell 7, site 145 (In2GaZn), an O that was chosen at random, apart from its cell's others", "that_O_in_the_perfect_film": {"its_metals_(and_how_many_O_each_has)": "Ga at 1.88 Å (4 O), In at 2.08 Å (5 O), Zn at 2.28 Å (5 O), In at 2.36 Å (6 O)", "Bader_charge_e": -1.3, "electron's_potential_energy_over_the_mean_at_O_eV": -0.34, "atoms_within_3.5_Å_of_it_xyz": "O 0.00 0.00 0.00; Ga 0.10 -1.66 -0.87; In 1.08 0.43 1.73; Zn 0.99 1.03 -1.78; In -1.74 1.58 0.14; O 0.41 -0.73 -2.44; O -0.02 2.31 1.37; O -0.31 2.55 -1.28; O 1.39 -2.71 -0.12; O -1.54 -2.45 -1.16; O -3.16 0.23 -0.63; O -0.31 0.32 3.24; O 2.63 -1.04 1.88"}, "cell's_gap_eV": {"r²SCAN": 1.48, "HSE06": 2.6, "DD-PBE0": 3.58, "HISS": 3.5, "HSE06, relaxed": 2.66}, "calculated_static_permittivity_in_the_correction": 12.3, "charges": [{"charge": "+1", "starting_structures": "33, of which 1 shared their charge with a band, or had no bond to hold it", "it_is": "N bonded to an O", "bonds": ["O–N at 1.568 Å"], "its_anions": [{"atom": "O", "its_metals_(and_how_many_O_each_has)": "Ga at 1.85 Å (4 O), In at 2.35 Å (6 O), In at 2.42 Å (4 O)", "Bader_charge_e": -0.95}, {"atom": "N", "its_metals_(and_how_many_O_each_has)": "Zn at 1.99 Å (3 O), In at 2.08 Å (4 O), In at 2.28 Å (5 O)", "Bader_charge_e": -0.84}], "from_the_chosen_site_Å": 1.78, "film's_change": {"furthest_move": "Ga by 1.38 Å", "move_over_0.5_Å": "2 Ga, 2 Zn, 2 In and 1 O", "bonds_broken": "1 In–O, 1 Ga–O and 3 Zn–O", "bonds_made": "1 In–O, 2 Ga–O and 3 Zn–O"}, "atoms_within_3.5_Å_xyz": "O 0.07 0.63 0.45; N -0.07 -0.63 -0.45; In 0.92 -1.53 1.14; Ga 0.24 2.12 -0.65; In -2.11 0.21 -1.05; Zn 1.15 -0.83 -2.01; O -0.59 1.36 -2.11; In -1.04 0.71 2.52; O -2.58 0.51 1.10; O -0.51 -1.29 2.58; O 2.35 -0.16 1.90; O 2.05 2.29 -0.64; Zn 2.97 1.05 0.54", "its_own_atoms'_wavenumbers_cm⁻¹": [723, 657, 575, 453, 303, 260], "formation_energy_eV": {"r²SCAN": 5.76, "HSE06": 5.93, "DD-PBE0": 6.38, "HISS": 6.63, "HSE06, relaxed": 5.92}, "of_which_the_images'_correction_in_r²SCAN_eV": 0.1, "to_add_for_a_free_energy_eV": {"against": "1 bar of N₂ and 0.2 bar of O₂"}}, {"charge": "0", "starting_structures": "7, of which 1 shared their charge with a band, or had no bond to hold it", "its_anions": [{"atom": "N", "its_metals_(and_how_many_O_each_has)": "Ga at 1.91 Å (3 O), In at 2.13 Å (4 O), In at 2.26 Å (5 O)", "Bader_charge_e": -1.13, "spin": 0.79}], "atoms_with_at_least_0.1_of_the_hole's_spin": [{"atom": "N", "its_metals_(and_how_many_O_each_has)": "Ga at 1.91 Å (3 O), In at 2.13 Å (4 O), In at 2.26 Å (5 O)", "Bader_charge_e": -1.13, "spin": 0.79, "is_the_defect's_own_atom": true}], "from_the_chosen_site_Å": 0.36, "film's_change": {"furthest_move": "O by 0.18 Å"}, "atoms_within_3.5_Å_xyz": "N 0.00 0.00 0.00; Ga 0.33 -1.56 -1.05; In 1.33 0.58 1.55; In -1.51 1.68 -0.01; O 0.72 -0.52 -2.55; Zn 1.35 1.24 -2.07; O 0.24 2.48 1.23; O 0.00 2.63 -1.45; O -1.27 -2.38 -1.49; O 1.66 -2.59 -0.33; O -3.00 0.40 -0.84; O -0.01 0.49 3.12; O -0.78 -2.22 2.45; O 2.91 -0.91 1.71", "formation_energy_eV": {"r²SCAN": 4.62, "HSE06": 4.69, "DD-PBE0": 4.7, "HISS": 4.76, "HSE06, relaxed": 4.68}}, {"charge": "−1", "starting_structures": "23", "it_is": "a nitride ion", "its_anions": [{"atom": "N", "its_metals_(and_how_many_O_each_has)": "Ga at 1.88 Å (3 O), Zn at 2.06 Å (4 O), In at 2.07 Å (4 O), In at 2.20 Å (5 O)", "Bader_charge_e": -1.54}], "from_the_chosen_site_Å": 0.12, "film's_change": {"furthest_move": "O by 0.15 Å"}, "atoms_within_3.5_Å_xyz": "N 0.00 0.00 0.00; Ga 0.09 -1.71 -0.77; Zn 0.93 0.90 -1.60; In 1.07 0.35 1.73; In -1.68 1.41 0.22; O 0.47 -0.92 -2.41; O -0.03 2.31 1.49; O -0.32 2.60 -1.23; O 1.40 -2.81 -0.06; O -1.54 -2.57 -1.12; O -3.22 0.16 -0.61; O -0.23 0.25 3.35", "its_own_atoms'_wavenumbers_cm⁻¹": [754, 554, 398], "highest_filled_Kohn–Sham_level,_where_it's_over_the_valence_edge_and_lies_at_the_defect,_from_the_conduction_edge_eV": {"r²SCAN": -0.95, "HSE06": -1.92, "DD-PBE0": -2.88, "HISS": -2.73, "HSE06, relaxed": -1.98}, "formation_energy_eV": {"r²SCAN": 3.8, "HSE06": 3.55, "DD-PBE0": 3.16, "HISS": 3.34, "HSE06, relaxed": 3.51}, "of_which_the_images'_correction_in_r²SCAN_eV": 0.13, "to_add_for_a_free_energy_eV": {"against": "1 bar of N₂ and 0.2 bar of O₂"}}], "between_the_charges'_forms_in_r²SCAN_Å": {"+1 and 0": 1.9, "+1 and −1": 1.7, "0 and −1": 0.4}, "levels_from_the_conduction_edge_eV": {"(+1/−1)": {"r²SCAN": -0.98, "HSE06": -1.19, "DD-PBE0": -1.61, "HISS": -1.65, "HSE06, relaxed": -1.2}, "(+1/0)": {"r²SCAN": -1.14, "HSE06": -1.24, "DD-PBE0": -1.68, "HISS": -1.86, "HSE06, relaxed": -1.23}, "(0/−1)": {"r²SCAN": -0.83, "HSE06": -1.14, "DD-PBE0": -1.54, "HISS": -1.43, "HSE06, relaxed": -1.17}}, "those_levels_over_the_valence_edge_eV": {"(+1/−1)": {"r²SCAN": 0.5, "HSE06": 1.41, "DD-PBE0": 1.97, "HISS": 1.86, "HSE06, relaxed": 1.45}, "(+1/0)": {"r²SCAN": 0.34, "HSE06": 1.36, "DD-PBE0": 1.89, "HISS": 1.64, "HSE06, relaxed": 1.42}, "(0/−1)": {"r²SCAN": 0.65, "HSE06": 1.46, "DD-PBE0": 2.04, "HISS": 2.08, "HSE06, relaxed": 1.49}}, "correlation_energy_U,_the_second_electron's_level_less_the_first's_eV": {"r²SCAN": 0.31, "HSE06": 0.1, "DD-PBE0": 0.15, "HISS": 0.44, "HSE06, relaxed": 0.06}, "stablest_of_these_charges_at_the_conduction_edge,_before_any_hop": {"r²SCAN": "−1", "HSE06": "−1", "DD-PBE0": "−1", "HISS": "−1", "HSE06, relaxed": "−1"}, "those_methods_agree_on_it": true, "formation_energy_of_this_site's_bare_vacancy,_before_any_settling_elsewhere,_by_charge_eV": {"+2": {"r²SCAN": 3.34, "HSE06": 3.53, "DD-PBE0": 4.38, "HISS": 4.54, "HSE06, relaxed": 3.55}, "0": {"r²SCAN": 3.15, "HSE06": 2.99, "DD-PBE0": 3.06, "HISS": 3.51, "HSE06, relaxed": 2.97}}, "energy_of_filling_it_from_½N₂,_with_electrons_at_the_conduction_edge_eV": {"from charge 0 to −1": {"r²SCAN": 0.64, "HSE06": 0.55, "DD-PBE0": 0.1, "HISS": -0.17, "HSE06, relaxed": 0.54}, "from charge +2 to −1": {"r²SCAN": 0.46, "HSE06": 0.01, "DD-PBE0": -1.22, "HISS": -1.2, "HSE06, relaxed": -0.04}}, "notes": ["At charge +1, the film doesn't go back once the defect is undone, but in r²SCAN stays 0.71 eV over where it began."], "note_on_the_runs": "A run of rough relaxations has up to four, with the time of all and the steps of the longest.", "run_times": ["rough r²SCAN relaxations of a search, in our DFT code, 32 runs (168 atoms): 95 to 1,191 s each on 4 vCPUs (AMD EPYC, Intel Xeon).", "relaxations with a learned potential, and not DFT, 2 runs (168 atoms): 6 to 7 s each on one shared H100.", "r²SCAN relaxation and single point, in our DFT code, 4 runs (168 atoms): 177 to 658 s each on 8 vCPUs (AMD EPYC, Intel Xeon).", "single points in HSE06, DD-PBE0, HISS, with the search for lower states, in our DFT code, 3 runs (168 atoms): 49 to 91 s each on one H100.", "HSE06 relaxation and single point, in our DFT code, 3 runs (168 atoms): 24 to 53 s each on one H100.", "r²SCAN force constants by finite differences, in our DFT code, 3 runs (168 atoms): 184 to 370 s each on 8 vCPUs (AMD EPYC).", "the molecule N₂ in each method, with its modes, in our DFT code (2 atoms): 132 s on 8 vCPUs (AMD EPYC).", "the molecule O₂ in each method, in our DFT code (2 atoms): 69 s on one H200.", "rough r²SCAN relaxations of a search, in our DFT code (168 atoms): 44 s on 8 vCPUs (AMD EPYC).", "r²SCAN relaxation and single point, in our DFT code (168 atoms): 13 s on one H200.", "single points in HSE06, DD-PBE0, HISS, with the search for lower states, in our DFT code (168 atoms): 37 s on one H200.", "HSE06 relaxation and single point, in our DFT code (168 atoms): 21 s on one H200.", "single points in r²SCAN, HSE06, DD-PBE0, HISS, with the search for lower states, in our DFT code (168 atoms): 123 s on one H200.", "single points in HSE06, with the search for lower states, in our DFT code (168 atoms): 37 s on one H200."]}